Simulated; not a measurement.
{"formula": "LaBi2F11", "space_group": "Ibam", "property": "band gap", "method": {"name": "HSE06, without phonons or spin–orbit coupling, but for the values that name the coupling", "program": "dft", "known_error": "In our tests HSE06 closed several narrow gaps, of up to 0.3 eV, and an optical one of 0.75 eV. A zero can also be false where the real crystal has a lower symmetry."}, "notes": ["The calculation keeps the crystal's symmetry, so it could miss a gap that needs orbitals or charges to order, or atoms to pair."], "caution": "The crystal's structure or ground state is in some doubt; see the notes after the results.", "structure": {"cell": {"a": 8.195, "b": 10.43, "c": 11.291}, "sites": [["La", "4a", 0, 0, 0.25], ["Bi", "8j", 0.1394, 0.3198, 0], ["F", "4d", 0.5, 0, 0], ["F", "8j", 0.1353, 0.7193, 0], ["F", "16k", 0.0999, 0.1839, 0.139], ["F", "16k", 0.2273, 0.0729, 0.369]], "relaxed_in": "r²SCAN", "starting_structure": "a calculated one from the Alexandria database"}, "values": {"band_gap_eV": 0.0, "band_gap_with_spin_orbit_eV": 0.0}, "ground_state": {"method": "r²SCAN", "program": "dft", "energy_above_hull_meV_per_atom": 51, "band_gap_eV": 0.0, "band_gap_with_spin_orbit_eV": 0.0, "magnetic_order": "none"}, "notes_on_the_results": {"notes": ["The valence and conduction bands overlap, by at least 0.14 eV.", "When HSE06 is made self-consistent with spin–orbit coupling, any gap is still under 0.05 eV.", "The remaining notes are on the crystal's structure and ground state.", "The ground state's bands, in r²SCAN, touch or overlap only slightly, and that functional can close a real gap."]}, "run_times": {"this_property": ["HSE06 single point with band energies (28 atoms, 45 k-points, bands at 8 k-points): 45 s on 32 vCPUs (AMD EPYC).", "HSE06+SOC single point with band energies (28 atoms, 45 k-points, bands at 4 k-points): 17 min on 8 vCPUs (AMD EPYC).", "Together these used 2.6 vCPU-hours."]}}